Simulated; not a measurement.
{"formula": "LaSi", "space_group": "Cmcm", "property": "Raman spectrum", "method": {"name": "harmonic modes at Γ, from force constants by displacements in r²SCAN", "program": "The DFT code, with our own scripts for the modes and their symmetries", "known_error": "In our tests on 8 metals, half of 23 measured Raman lines were met within 2.1%, but three were 13 to 15% off."}, "notes": ["Only a few kinds of bond are examined in naming a mode's motion, so it may also stretch others.", "The lines' areas aren't calculated.", "Scattering by magnons is left out.", "The k-points can move a metal's low modes far: in our tests a denser mesh raised one by half in one metal, and made a large imaginary one real in another."], "caution": "Some of these results are doubtful; see the notes after them.", "values": {"lines_allowed_by_symmetry": 12, "strongest_line_cm-1": null, "strongest_line_percent_of_area": null, "strongest_line_efficiency_1e-9_per_cm_per_sr": null, "total_efficiency_1e-9_per_cm_per_sr": null, "lines": [{"frequency_cm-1": 90, "symmetry": "Ag", "kinetic_energy_and_motion": "La 98%"}, {"frequency_cm-1": 92, "symmetry": "B3g", "kinetic_energy_and_motion": "La 98%"}, {"frequency_cm-1": 109, "symmetry": "B1g", "kinetic_energy_and_motion": "La 97%"}, {"frequency_cm-1": 117, "symmetry": "Ag", "kinetic_energy_and_motion": "La 99%"}, {"frequency_cm-1": 120, "symmetry": "B1g", "kinetic_energy_and_motion": "La 99%"}, {"frequency_cm-1": 125, "symmetry": "B3g", "kinetic_energy_and_motion": "La 92%"}, {"frequency_cm-1": 220, "symmetry": "B3g", "kinetic_energy_and_motion": "Si 94%"}, {"frequency_cm-1": 227, "symmetry": "Ag", "kinetic_energy_and_motion": "Si 97%; stretches Si–Si"}, {"frequency_cm-1": 242, "symmetry": "B2g", "kinetic_energy_and_motion": "Si 100%"}, {"frequency_cm-1": 248, "symmetry": "B3g", "kinetic_energy_and_motion": "Si 96%; stretches Si–Si"}, {"frequency_cm-1": 254, "symmetry": "B1g", "kinetic_energy_and_motion": "Si 96%"}, {"frequency_cm-1": 314, "symmetry": "Ag", "kinetic_energy_and_motion": "Si 99%; stretches Si–Si"}], "optical_modes_by_where_symmetry_allows_them": {"Raman": "4Ag + 3B1g + B2g + 4B3g", "infrared": "3B1u + 3B2u + 2B3u", "neither Raman nor infrared": "Au"}}, "structure": {"cell": {"a": 4.609, "b": 13.468, "c": 6.65}, "sites": [["La", "4c", 0, 0.0517, 0.25], ["La", "4c", 0, 0.7754, 0.25], ["Si", "8f", 0, 0.4089, 0.0639]], "relaxed_in": "r²SCAN", "starting_structure": "a calculated one from the Materials Project"}, "ground_state": {"method": "r²SCAN", "program": "dft", "energy_above_hull_meV_per_atom": 0, "magnetic_order": "ferromagnetic", "kind_of_order_is_decided_in_this_method": false}, "notes_on_the_results": {"notes": ["The run for the vibrations, on its own k-mesh and smearing, lost the crystal's weak moments. The largest, on La, went from 0.069 to 0.000 μB. So these frequencies aren't those of the crystal's own magnetic state, which may have others.", "In r²SCAN the crystal has no gap, so any laser would be in resonance.", "A separate calculation of its harmonic spectrum, by frozen waves, found no imaginary mode at its own wavevectors.", "The remaining notes are on the crystal's structure and ground state.", "The magnetic order is undecided, since a rougher run with opposed spins, which are slight within the atomic spheres, ended near or below parallel spins and wasn't followed up. DFT often gives a metal weak moments that the real one lacks, so this one's may not be real."]}, "run_times": {"this_property": ["r²SCAN finite-difference Γ-point phonons with their ground state (8 atoms, 432 k-points, spin-polarised): 4.4 min on 16 vCPUs (AMD EPYC)."]}}